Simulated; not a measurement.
{"material": "amorphous Lu₀.₈Si₀.₂O₁.₆ on 4H-SiC", "family": "amorphous insulators on GaN and silicon carbide", "design": {"channel": "4H-SiC", "host": "Lu", "guest": "Si", "share": 0.2, "nitrogen": 0}, "what": "one periodic stack of amorphous Lu₀.₈Si₀.₂O₁.₆ and 4H-SiC(0001), with two interfaces", "formula": "Lu28C120H24O68Si127", "method": "Quenched from the melt with the learned potential PET-MAD, and partly relaxed in r²SCAN with the channel's inner planes held. The barriers use this stack's line-up, HSE06 edges for the channel, and dielectric-dependent PBE0 edges for the vibrating glass. The channel is two mirrored halves, whose backs are capped with hydrogen and face each other across a gap.", "check_against_measurements": {"summary": "Barriers for holes were compared with 18 photoemission values from three groups, mostly of simple oxides on GaN. A change of insulator within one group's values was 0.63 eV off, against 1.03 eV for predicting no change, but among the metal oxides alone it was hardly better than predicting no change. Barriers for electrons failed the same check (1.6 eV off, no better than no change), and oxynitrides, the interface's own dipole and the other properties are unchecked.", "properties": {"barrier for holes": {"bar": "missed, with an error in a change of 0.63 eV, where 0.5 was allowed and predicting no change gives 1.03", "least_change_taken_as_resolved": "0.65 eV"}}, "failed": {"barrier for electrons": "an error in a change of 1.63 eV, against a bar of 0.50 and 1.60 for predicting no change"}}, "known_limit": "Against 12 measured cases on GaN and SiC, ten of this method's conduction edges were within about 0.8 eV, as often high as low. MgO's was about 3 eV too low, and that of an oxide of Al and Ti 1.5 eV too high. So a change in the barrier for electrons between insulators was no better than predicting none.", "caveats": ["By our own rule, a cell is partly crystallised if its cations' strongest Bragg peak is over half a perfect crystal's. Glassy ones have 0.15 to 0.4 of it, and some lie between.", "The hybrid's gaps of these glasses can miss those of real films by about 2 eV either way. Silica's is 9.9 eV against a measured 8.9 (Afanas'ev and Stesmans, 2000), and MgO's barriers on GaN are 2.3 eV for holes and 0.1 for electrons, against a measured 1.2 and 2.8 (Supardan and colleagues, 2019)."], "quench_ps": 14.1, "partly_crystallised": false, "strongest_bragg_peak_of_the_cations": 0.243, "barriers_ev": {"electrons": 0.867, "holes": 2.092}, "r2scan_gap_at_one_k_point_ev": 2.428, "largest_force_left_ev_angstrom": 0.127, "structure_from_learned_potential": {"lattice_angstrom": [[9.228, 5.328, 0.0], [-9.228, 5.328, 0.0], [0.0, 0.0, 43.646]], "sites_fractional": [["Si", 0.9976, 0.5018, 0.632], ["Si", 0.1633, 0.8348, 0.6285], ["Si", 0.9928, 0.0029, 0.6269], ["Si", 0.1672, 0.3339, 0.6306], ["Si", 0.3323, 0.667, 0.6289], ["Si", 0.3296, 0.1648, 0.6297], ["Si", 0.5018, 0.4973, 0.6266], ["Si", 0.6643, 0.834, 0.6252], ["Si", 0.4963, 0.9995, 0.6268], ["Si", 0.6664, 0.3327, 0.6273], ["Si", 0.8292, 0.6681, 0.6281], ["Si", 0.8292, 0.1627, 0.6284], ["C", 0.164, 0.6663, 0.6151], ["C", 0.3296, 0.9993, 0.6136], ["C", 0.1641, 0.167, 0.6143], ["C", 0.3341, 0.5003, 0.6144], ["C", 0.4963, 0.8323, 0.6131], ["C", 0.4975, 0.33, 0.6134], ["C", 0.6649, 0.6662, 0.6127], ["C", 0.8293, 0.0011, 0.6115], ["C", 0.6654, 0.1653, 0.6133], ["C", 0.8342, 0.5036, 0.6144], ["C", 0.9962, 0.8344, 0.6142], ["C", 0.9977, 0.3339, 0.6163], ["Si", 0.1658, 0.6661, 0.5711], ["Si", 0.3324, 0.9999, 0.5704], ["Si", 0.1664, 0.1672, 0.5708], ["Si", 0.3332, 0.4998, 0.5707], ["Si", 0.4988, 0.8329, 0.5699], ["Si", 0.499, 0.3323, 0.5702], ["Si", 0.6665, 0.6662, 0.5696], ["Si", 0.833, 0.0009, 0.5693], ["Si", 0.6667, 0.1663, 0.5701], ["Si", 0.8343, 0.5011, 0.5707], ["Si", 0.9993, 0.8333, 0.5704], ["Si", 0.9996, 0.3337, 0.5715], ["C", 0.1667, 0.5, 0.5559], ["C", 0.3333, 0.8333, 0.5559], ["C", 0.1667, 1.0, 0.5559], ["C", 0.3333, 0.3333, 0.5559], ["C", 0.5, 0.6667, 0.5559], ["C", 0.5, 0.1667, 0.5559], ["C", 0.6667, 0.5, 0.5559], ["C", 0.8333, 0.8333, 0.5559], ["C", 0.6667, 1.0, 0.5559], ["C", 0.8333, 0.3333, 0.5559], ["C", 0.0, 0.6667, 0.5559], ["C", 0.0, 0.1667, 0.5559], ["Si", 0.1667, 0.5, 0.5125], ["Si", 0.3333, 0.8333, 0.5125], ["Si", 0.1667, 1.0, 0.5125], ["Si", 0.3333, 0.3333, 0.5125], ["Si", 0.5, 0.6667, 0.5125], ["Si", 0.5, 0.1667, 0.5125], ["Si", 0.6667, 0.5, 0.5125], ["Si", 0.8333, 0.8333, 0.5125], ["Si", 0.6667, 1.0, 0.5125], ["Si", 0.8333, 0.3333, 0.5125], ["Si", 0.0, 0.6667, 0.5125], ["Si", 0.0, 0.1667, 0.5125], ["C", 0.1667, 0.6667, 0.498], ["C", 0.3333, 0.0, 0.498], ["C", 0.1667, 0.1667, 0.498], ["C", 0.3333, 0.5, 0.498], ["C", 0.5, 0.8333, 0.498], ["C", 0.5, 0.3333, 0.498], ["C", 0.6667, 0.6667, 0.498], ["C", 0.8333, 0.0, 0.498], ["C", 0.6667, 0.1667, 0.498], ["C", 0.8333, 0.5, 0.498], ["C", 0.0, 0.8333, 0.498], ["C", 0.0, 0.3333, 0.498], ["Si", 0.1667, 0.6667, 0.4548], ["Si", 0.3333, 0.0, 0.4548], ["Si", 0.1667, 0.1667, 0.4548], ["Si", 0.3333, 0.5, 0.4548], ["Si", 0.5, 0.8333, 0.4548], ["Si", 0.5, 0.3333, 0.4548], ["Si", 0.6667, 0.6667, 0.4548], ["Si", 0.8333, 0.0, 0.4548], ["Si", 0.6667, 0.1667, 0.4548], ["Si", 0.8333, 0.5, 0.4548], ["Si", 0.0, 0.8333, 0.4548], ["Si", 0.0, 0.3333, 0.4548], ["C", 1.0, 0.5, 0.4405], ["C", 0.1667, 0.8333, 0.4405], ["C", 0.0, 0.0, 0.4405], ["C", 0.1667, 0.3333, 0.4405], ["C", 0.3333, 0.6667, 0.4405], ["C", 0.3333, 0.1667, 0.4405], ["C", 0.5, 0.5, 0.4405], ["C", 0.6667, 0.8333, 0.4405], ["C", 0.5, 1.0, 0.4405], ["C", 0.6667, 0.3333, 0.4405], ["C", 0.8333, 0.6667, 0.4405], ["C", 0.8333, 0.1667, 0.4405], ["Si", 1.0, 0.5, 0.3971], ["Si", 0.1667, 0.8333, 0.3971], ["Si", 0.0, 0.0, 0.3971], ["Si", 0.1667, 0.3333, 0.3971], ["Si", 0.3333, 0.6667, 0.3971], ["Si", 0.3333, 0.1667, 0.3971], ["Si", 0.5, 0.5, 0.3971], ["Si", 0.6667, 0.8333, 0.3971], ["Si", 0.5, 1.0, 0.3971], ["Si", 0.6667, 0.3333, 0.3971], ["Si", 0.8333, 0.6667, 0.3971], ["Si", 0.8333, 0.1667, 0.3971], ["C", 0.1667, 0.6667, 0.3827], ["C", 0.3333, 0.0, 0.3827], ["C", 0.1667, 0.1667, 0.3827], ["C", 0.3333, 0.5, 0.3827], ["C", 0.5, 0.8333, 0.3827], ["C", 0.5, 0.3333, 0.3827], ["C", 0.6667, 0.6667, 0.3827], ["C", 0.8333, 0.0, 0.3827], ["C", 0.6667, 0.1667, 0.3827], ["C", 0.8333, 0.5, 0.3827], ["C", 0.0, 0.8333, 0.3827], ["C", 0.0, 0.3333, 0.3827], ["H", 0.1667, 0.6667, 0.3582], ["H", 0.3333, 0.0, 0.3582], ["H", 0.1667, 0.1667, 0.3582], ["H", 0.3333, 0.5, 0.3582], ["H", 0.5, 0.8333, 0.3582], ["H", 0.5, 0.3333, 0.3582], ["H", 0.6667, 0.6667, 0.3582], ["H", 0.8333, 0.0, 0.3582], ["H", 0.6667, 0.1667, 0.3582], ["H", 0.8333, 0.5, 0.3582], ["H", 0.0, 0.8333, 0.3582], ["H", 0.0, 0.3333, 0.3582], ["Si", 0.002, 0.5032, 0.9989], ["Si", 0.1686, 0.8412, 0.9972], ["Si", 0.9952, 0.9962, 0.9992], ["Si", 0.167, 0.3399, 0.9987], ["Si", 0.3338, 0.6707, 0.0024], ["Si", 0.3359, 0.1697, 0.0027], ["Si", 0.4997, 0.4999, 0.0004], ["Si", 0.6632, 0.8371, 0.0015], ["Si", 0.5007, 0.0046, 0.0029], ["Si", 0.6684, 0.3377, 0.0013], ["Si", 0.8337, 0.6674, 0.9986], ["Si", 0.8371, 0.1711, 0.9986], ["C", 0.1668, 0.6718, 0.0134], ["C", 0.3328, 0.0023, 0.0153], ["C", 0.165, 0.1687, 0.0128], ["C", 0.3347, 0.5028, 0.0141], ["C", 0.4992, 0.8363, 0.0164], ["C", 0.5018, 0.3368, 0.0161], ["C", 0.6662, 0.6691, 0.0133], ["C", 0.8318, 0.0012, 0.0144], ["C", 0.6693, 0.1711, 0.0142], ["C", 0.8353, 0.5026, 0.014], ["C", 0.0, 0.8333, 0.0137], ["C", 0.002, 0.3379, 0.0143], ["Si", 0.1661, 0.6677, 0.0573], ["Si", 0.3325, 0.9998, 0.0582], ["Si", 0.1656, 0.1669, 0.0572], ["Si", 0.3333, 0.5001, 0.0578], ["Si", 0.5, 0.8337, 0.0589], ["Si", 0.5005, 0.3341, 0.0586], ["Si", 0.6669, 0.6672, 0.0575], ["Si", 0.8332, 0.0002, 0.0576], ["Si", 0.6677, 0.1679, 0.0578], ["Si", 0.8341, 0.5006, 0.0575], ["Si", 0.0001, 0.8331, 0.0571], ["Si", 0.0004, 0.3342, 0.0574], ["C", 0.1667, 0.5, 0.072], ["C", 0.3333, 0.8333, 0.072], ["C", 0.1667, 1.0, 0.072], ["C", 0.3333, 0.3333, 0.072], ["C", 0.5, 0.6667, 0.072], ["C", 0.5, 0.1667, 0.072], ["C", 0.6667, 0.5, 0.072], ["C", 0.8333, 0.8333, 0.072], ["C", 0.6667, 1.0, 0.072], ["C", 0.8333, 0.3333, 0.072], ["C", 0.0, 0.6667, 0.072], ["C", 0.0, 0.1667, 0.072], ["Si", 0.1667, 0.5, 0.1154], ["Si", 0.3333, 0.8333, 0.1154], ["Si", 0.1667, 1.0, 0.1154], ["Si", 0.3333, 0.3333, 0.1154], ["Si", 0.5, 0.6667, 0.1154], ["Si", 0.5, 0.1667, 0.1154], ["Si", 0.6667, 0.5, 0.1154], ["Si", 0.8333, 0.8333, 0.1154], ["Si", 0.6667, 1.0, 0.1154], ["Si", 0.8333, 0.3333, 0.1154], ["Si", 0.0, 0.6667, 0.1154], ["Si", 0.0, 0.1667, 0.1154], ["C", 0.1667, 0.6667, 0.1298], ["C", 0.3333, 0.0, 0.1298], ["C", 0.1667, 0.1667, 0.1298], ["C", 0.3333, 0.5, 0.1298], ["C", 0.5, 0.8333, 0.1298], ["C", 0.5, 0.3333, 0.1298], ["C", 0.6667, 0.6667, 0.1298], ["C", 0.8333, 0.0, 0.1298], ["C", 0.6667, 0.1667, 0.1298], ["C", 0.8333, 0.5, 0.1298], ["C", 0.0, 0.8333, 0.1298], ["C", 0.0, 0.3333, 0.1298], ["Si", 0.1667, 0.6667, 0.1731], ["Si", 0.3333, 0.0, 0.1731], ["Si", 0.1667, 0.1667, 0.1731], ["Si", 0.3333, 0.5, 0.1731], ["Si", 0.5, 0.8333, 0.1731], ["Si", 0.5, 0.3333, 0.1731], ["Si", 0.6667, 0.6667, 0.1731], ["Si", 0.8333, 0.0, 0.1731], ["Si", 0.6667, 0.1667, 0.1731], ["Si", 0.8333, 0.5, 0.1731], ["Si", 0.0, 0.8333, 0.1731], ["Si", 0.0, 0.3333, 0.1731], ["C", 1.0, 0.5, 0.1874], ["C", 0.1667, 0.8333, 0.1874], ["C", 0.0, 0.0, 0.1874], ["C", 0.1667, 0.3333, 0.1874], ["C", 0.3333, 0.6667, 0.1874], ["C", 0.3333, 0.1667, 0.1874], ["C", 0.5, 0.5, 0.1874], ["C", 0.6667, 0.8333, 0.1874], ["C", 0.5, 1.0, 0.1874], ["C", 0.6667, 0.3333, 0.1874], ["C", 0.8333, 0.6667, 0.1874], ["C", 0.8333, 0.1667, 0.1874], ["Si", 1.0, 0.5, 0.2307], ["Si", 0.1667, 0.8333, 0.2307], ["Si", 0.0, 0.0, 0.2307], ["Si", 0.1667, 0.3333, 0.2307], ["Si", 0.3333, 0.6667, 0.2307], ["Si", 0.3333, 0.1667, 0.2307], ["Si", 0.5, 0.5, 0.2307], ["Si", 0.6667, 0.8333, 0.2307], ["Si", 0.5, 1.0, 0.2307], ["Si", 0.6667, 0.3333, 0.2307], ["Si", 0.8333, 0.6667, 0.2307], ["Si", 0.8333, 0.1667, 0.2307], ["C", 0.1667, 0.6667, 0.2452], ["C", 0.3333, 0.0, 0.2452], ["C", 0.1667, 0.1667, 0.2452], ["C", 0.3333, 0.5, 0.2452], ["C", 0.5, 0.8333, 0.2452], ["C", 0.5, 0.3333, 0.2452], ["C", 0.6667, 0.6667, 0.2452], ["C", 0.8333, 0.0, 0.2452], ["C", 0.6667, 0.1667, 0.2452], ["C", 0.8333, 0.5, 0.2452], ["C", 0.0, 0.8333, 0.2452], ["C", 0.0, 0.3333, 0.2452], ["H", 0.1667, 0.6667, 0.2697], ["H", 0.3333, 0.0, 0.2697], ["H", 0.1667, 0.1667, 0.2697], ["H", 0.3333, 0.5, 0.2697], ["H", 0.5, 0.8333, 0.2697], ["H", 0.5, 0.3333, 0.2697], ["H", 0.6667, 0.6667, 0.2697], ["H", 0.8333, 0.0, 0.2697], ["H", 0.6667, 0.1667, 0.2697], ["H", 0.8333, 0.5, 0.2697], ["H", 0.0, 0.8333, 0.2697], ["H", 0.0, 0.3333, 0.2697], ["O", 0.387, 0.8927, 0.7193], ["Lu", 0.4169, 0.5118, 0.8167], ["Lu", 0.718, 0.6571, 0.8635], ["O", 0.6548, 0.3467, 0.963], ["O", 0.753, 0.6521, 0.7847], ["O", 0.6734, 0.8408, 0.6624], ["Lu", 0.0993, 0.4504, 0.8589], ["O", 0.2431, 0.9491, 0.8784], ["O", 0.8861, 0.4125, 0.7792], ["Si", 0.4888, 0.8446, 0.9502], ["O", 0.3766, 0.8502, 0.7884], ["O", 0.596, 0.653, 0.7116], ["O", 0.7091, 0.4923, 0.7138], ["O", 0.5286, 0.4356, 0.8559], ["Lu", 0.8046, 0.1513, 0.8797], ["O", 0.1721, 0.359, 0.9613], ["O", 0.3857, 0.1212, 0.7618], ["Si", 0.6651, 0.5794, 0.689], ["Lu", 0.0794, 0.4306, 0.761], ["O", 0.6497, 0.9701, 0.7085], ["Lu", 0.3423, 0.5, 0.696], ["O", 0.5781, 0.1714, 0.7133], ["Lu", 0.045, 0.7587, 0.8661], ["O", 0.4643, 0.3705, 0.7911], ["O", 0.0699, 0.7605, 0.732], ["O", 0.8848, 0.7094, 0.9008], ["O", 0.2141, 0.554, 0.8065], ["O", 0.0096, 0.5124, 0.9612], ["Lu", 0.3355, 0.349, 0.8854], ["Si", 0.4286, 0.2046, 0.7941], ["O", 0.2168, 0.3318, 0.8433], ["O", 0.4778, 0.294, 0.9139], ["O", 0.96, 0.9984, 0.6637], ["O", 0.2832, 0.0995, 0.8156], ["O", 0.4899, 0.9944, 0.664], ["O", 0.1824, 0.8668, 0.9604], ["O", 0.8769, 0.3192, 0.843], ["O", 0.4948, 0.472, 0.9626], ["O", 0.5244, 0.4998, 0.6648], ["O", 0.244, 0.577, 0.7295], ["Lu", 0.517, 0.8332, 0.7524], ["Lu", 0.8941, 0.5916, 0.7996], ["O", 0.0381, 0.323, 0.8993], ["Lu", 0.6731, 0.3326, 0.8575], ["O", 0.4975, 0.988, 0.9654], ["Lu", 0.8046, 0.1924, 0.8012], ["Lu", 0.0126, 0.876, 0.697], ["O", 0.5854, 0.073, 0.8651], ["O", 0.9791, 0.9813, 0.9622], ["O", 0.501, 0.6529, 0.7758], ["O", 0.9951, 0.5074, 0.6702], ["Lu", 0.5814, 0.5277, 0.7523], ["O", 0.3658, 0.1849, 0.965], ["Lu", 0.7977, 0.813, 0.9301], ["Lu", 0.9629, 0.0935, 0.7464], ["O", 0.917, 0.8386, 0.8411], ["Lu", 0.1677, 0.9299, 0.7658], ["O", 0.6775, 0.3346, 0.6635], ["Lu", 0.7676, 0.8465, 0.8043], ["Lu", 0.0124, 0.1632, 0.9332], ["O", 0.3849, 0.3752, 0.7279], ["Lu", 0.8033, 0.3423, 0.7002], ["Si", 0.5266, 0.0124, 0.6998], ["Lu", 0.2748, 0.0284, 0.9242], ["O", 0.6332, 0.8348, 0.9629], ["O", 0.8355, 0.0049, 0.9068], ["O", 0.1502, 0.8356, 0.6661], ["O", 0.351, 0.689, 0.964], ["O", 0.8517, 0.932, 0.713], ["O", 0.9444, 0.2759, 0.7285], ["O", 0.3152, 0.763, 0.8456], ["Lu", 0.4844, 0.7577, 0.8773], ["O", 0.4454, 0.8474, 0.916], ["O", 0.85, 0.1748, 0.9625], ["Si", 0.7834, 0.9769, 0.6839], ["O", 0.5605, 0.1971, 0.8127], ["O", 0.8478, 0.0584, 0.8341], ["O", 0.8153, 0.1359, 0.667], ["O", 0.3329, 0.6681, 0.6665], ["Si", 0.504, 0.3324, 0.9493], ["Lu", 0.8715, 0.5219, 0.9254], ["O", 0.8371, 0.5509, 0.8458], ["O", 0.583, 0.717, 0.8371], ["O", 0.1869, 0.1535, 0.9096], ["O", 0.0702, 0.5951, 0.8951], ["O", 0.8236, 0.6578, 0.9615], ["O", 0.1835, 0.3448, 0.6673], ["O", 0.725, 0.9861, 0.7736], ["O", 0.1429, 0.0511, 0.7278], ["O", 0.813, 0.6743, 0.6673], ["Lu", 0.0675, 0.1106, 0.8234], ["O", 0.3131, 0.5423, 0.8888], ["Si", 0.2593, 0.723, 0.81], ["Lu", 0.3938, 0.9979, 0.8424], ["Lu", 0.3724, 0.1877, 0.7132], ["O", 0.9976, 0.9681, 0.7833], ["O", 0.7636, 0.3336, 0.8993], ["O", 0.0279, 0.2399, 0.7877], ["Lu", 0.1793, 0.5281, 0.9285], ["Lu", 0.1915, 0.7021, 0.6988], ["O", 0.6171, 0.6966, 0.9011], ["O", 0.3271, 0.1604, 0.6664], ["O", 0.118, 0.7491, 0.809]]}, "structure_after_r2scan": {"lattice_angstrom": [[9.228, 5.328, 0.0], [-9.228, 5.328, 0.0], [0.0, 0.0, 43.646]], "sites_fractional": [["Si", 0.9982, 0.5, 0.6313], ["Si", 0.1648, 0.8335, 0.6283], ["Si", 0.9938, 0.0016, 0.6267], ["Si", 0.1674, 0.3319, 0.63], ["Si", 0.3336, 0.6655, 0.6286], ["Si", 0.3309, 0.1638, 0.6293], ["Si", 0.5028, 0.4965, 0.6261], ["Si", 0.665, 0.8327, 0.6249], ["Si", 0.4976, 0.9983, 0.6266], ["Si", 0.6671, 0.331, 0.627], ["Si", 0.8296, 0.6666, 0.6275], ["Si", 0.83, 0.1615, 0.6279], ["C", 0.165, 0.6651, 0.615], ["C", 0.3308, 0.9982, 0.6136], ["C", 0.1648, 0.1655, 0.6141], ["C", 0.3348, 0.4989, 0.6142], ["C", 0.4973, 0.8314, 0.6129], ["C", 0.4986, 0.3293, 0.6132], ["C", 0.6655, 0.6654, 0.6125], ["C", 0.8303, 0.9998, 0.6114], ["C", 0.6658, 0.1639, 0.6131], ["C", 0.8345, 0.5023, 0.6142], ["C", 0.9973, 0.8334, 0.6143], ["C", 0.9982, 0.3326, 0.6159], ["Si", 0.1661, 0.666, 0.5711], ["Si", 0.3326, 0.9997, 0.5704], ["Si", 0.1665, 0.1667, 0.5708], ["Si", 0.3335, 0.4996, 0.5706], ["Si", 0.499, 0.8327, 0.5699], ["Si", 0.4992, 0.332, 0.5702], ["Si", 0.6666, 0.6661, 0.5696], ["Si", 0.833, 0.0007, 0.5693], ["Si", 0.6667, 0.166, 0.5701], ["Si", 0.8343, 0.5009, 0.5707], ["Si", 0.9995, 0.8331, 0.5705], ["Si", 0.9995, 0.3333, 0.5714], ["C", 0.1667, 0.5, 0.5559], ["C", 0.3333, 0.8333, 0.5559], ["C", 0.1667, 1.0, 0.5559], ["C", 0.3333, 0.3333, 0.5559], ["C", 0.5, 0.6667, 0.5559], ["C", 0.5, 0.1667, 0.5559], ["C", 0.6667, 0.5, 0.5559], ["C", 0.8333, 0.8333, 0.5559], ["C", 0.6667, 1.0, 0.5559], ["C", 0.8333, 0.3333, 0.5559], ["C", 0.0, 0.6667, 0.5559], ["C", 0.0, 0.1667, 0.5559], ["Si", 0.1667, 0.5, 0.5125], ["Si", 0.3333, 0.8333, 0.5125], ["Si", 0.1667, 1.0, 0.5125], ["Si", 0.3333, 0.3333, 0.5125], ["Si", 0.5, 0.6667, 0.5125], ["Si", 0.5, 0.1667, 0.5125], ["Si", 0.6667, 0.5, 0.5125], ["Si", 0.8333, 0.8333, 0.5125], ["Si", 0.6667, 1.0, 0.5125], ["Si", 0.8333, 0.3333, 0.5125], ["Si", 0.0, 0.6667, 0.5125], ["Si", 0.0, 0.1667, 0.5125], ["C", 0.1667, 0.6667, 0.498], ["C", 0.3333, 0.0, 0.498], ["C", 0.1667, 0.1667, 0.498], ["C", 0.3333, 0.5, 0.498], ["C", 0.5, 0.8333, 0.498], ["C", 0.5, 0.3333, 0.498], ["C", 0.6667, 0.6667, 0.498], ["C", 0.8333, 0.0, 0.498], ["C", 0.6667, 0.1667, 0.498], ["C", 0.8333, 0.5, 0.498], ["C", 0.0, 0.8333, 0.498], ["C", 0.0, 0.3333, 0.498], ["Si", 0.1667, 0.6667, 0.4548], ["Si", 0.3333, 0.0, 0.4548], ["Si", 0.1667, 0.1667, 0.4548], ["Si", 0.3333, 0.5, 0.4548], ["Si", 0.5, 0.8333, 0.4548], ["Si", 0.5, 0.3333, 0.4548], ["Si", 0.6667, 0.6667, 0.4548], ["Si", 0.8333, 0.0, 0.4548], ["Si", 0.6667, 0.1667, 0.4548], ["Si", 0.8333, 0.5, 0.4548], ["Si", 0.0, 0.8333, 0.4548], ["Si", 0.0, 0.3333, 0.4548], ["C", 1.0, 0.5, 0.4405], ["C", 0.1667, 0.8333, 0.4405], ["C", 0.0, 0.0, 0.4405], ["C", 0.1667, 0.3333, 0.4405], ["C", 0.3333, 0.6667, 0.4405], ["C", 0.3333, 0.1667, 0.4405], ["C", 0.5, 0.5, 0.4405], ["C", 0.6667, 0.8333, 0.4405], ["C", 0.5, 1.0, 0.4405], ["C", 0.6667, 0.3333, 0.4405], ["C", 0.8333, 0.6667, 0.4405], ["C", 0.8333, 0.1667, 0.4405], ["Si", 1.0, 0.5, 0.3971], ["Si", 0.1667, 0.8333, 0.3971], ["Si", 0.0, 0.0, 0.3971], ["Si", 0.1667, 0.3333, 0.3971], ["Si", 0.3333, 0.6667, 0.3971], ["Si", 0.3333, 0.1667, 0.3971], ["Si", 0.5, 0.5, 0.3971], ["Si", 0.6667, 0.8333, 0.3971], ["Si", 0.5, 1.0, 0.3971], ["Si", 0.6667, 0.3333, 0.3971], ["Si", 0.8333, 0.6667, 0.3971], ["Si", 0.8333, 0.1667, 0.3971], ["C", 0.1667, 0.6667, 0.3827], ["C", 0.3333, 0.0, 0.3827], ["C", 0.1667, 0.1667, 0.3827], ["C", 0.3333, 0.5, 0.3827], ["C", 0.5, 0.8333, 0.3827], ["C", 0.5, 0.3333, 0.3827], ["C", 0.6667, 0.6667, 0.3827], ["C", 0.8333, 0.0, 0.3827], ["C", 0.6667, 0.1667, 0.3827], ["C", 0.8333, 0.5, 0.3827], ["C", 0.0, 0.8333, 0.3827], ["C", 0.0, 0.3333, 0.3827], ["H", 0.1667, 0.6667, 0.3582], ["H", 0.3333, 0.0, 0.3582], ["H", 0.1667, 0.1667, 0.3582], ["H", 0.3333, 0.5, 0.3582], ["H", 0.5, 0.8333, 0.3582], ["H", 0.5, 0.3333, 0.3582], ["H", 0.6667, 0.6667, 0.3582], ["H", 0.8333, 0.0, 0.3582], ["H", 0.6667, 0.1667, 0.3582], ["H", 0.8333, 0.5, 0.3582], ["H", 0.0, 0.8333, 0.3582], ["H", 0.0, 0.3333, 0.3582], ["Si", 0.003, 0.5009, 0.9988], ["Si", 0.1688, 0.8384, 0.9972], ["Si", 0.9955, 0.9929, 0.9993], ["Si", 0.1677, 0.3373, 0.9986], ["Si", 0.3344, 0.6687, 0.0019], ["Si", 0.3367, 0.1677, 0.0024], ["Si", 0.5004, 0.4982, 0.0004], ["Si", 0.6644, 0.835, 0.0015], ["Si", 0.5007, 0.0023, 0.0024], ["Si", 0.6693, 0.3354, 0.0013], ["Si", 0.8344, 0.6648, 0.9986], ["Si", 0.8381, 0.1684, 0.9982], ["C", 0.1678, 0.6696, 0.0132], ["C", 0.3335, 0.0006, 0.0151], ["C", 0.1659, 0.1665, 0.0126], ["C", 0.3353, 0.5014, 0.0139], ["C", 0.4997, 0.8345, 0.016], ["C", 0.5023, 0.3349, 0.016], ["C", 0.6669, 0.6673, 0.0132], ["C", 0.8325, 0.9993, 0.0143], ["C", 0.6696, 0.1686, 0.0138], ["C", 0.8362, 0.5004, 0.0139], ["C", 0.0006, 0.8308, 0.0138], ["C", 0.0023, 0.3356, 0.0141], ["Si", 0.1662, 0.6672, 0.0571], ["Si", 0.3326, 0.9995, 0.058], ["Si", 0.1658, 0.1664, 0.057], ["Si", 0.3333, 0.4999, 0.0576], ["Si", 0.4999, 0.8334, 0.0587], ["Si", 0.5006, 0.3337, 0.0585], ["Si", 0.667, 0.6669, 0.0573], ["Si", 0.8332, 0.9998, 0.0575], ["Si", 0.6678, 0.1674, 0.0575], ["Si", 0.8344, 0.5001, 0.0574], ["Si", 0.0001, 0.8324, 0.0571], ["Si", 0.0003, 0.3337, 0.0572], ["C", 0.1667, 0.5, 0.072], ["C", 0.3333, 0.8333, 0.072], ["C", 0.1667, 1.0, 0.072], ["C", 0.3333, 0.3333, 0.072], ["C", 0.5, 0.6667, 0.072], ["C", 0.5, 0.1667, 0.072], ["C", 0.6667, 0.5, 0.072], ["C", 0.8333, 0.8333, 0.072], ["C", 0.6667, 1.0, 0.072], ["C", 0.8333, 0.3333, 0.072], ["C", 0.0, 0.6667, 0.072], ["C", 0.0, 0.1667, 0.072], ["Si", 0.1667, 0.5, 0.1154], ["Si", 0.3333, 0.8333, 0.1154], ["Si", 0.1667, 1.0, 0.1154], ["Si", 0.3333, 0.3333, 0.1154], ["Si", 0.5, 0.6667, 0.1154], ["Si", 0.5, 0.1667, 0.1154], ["Si", 0.6667, 0.5, 0.1154], ["Si", 0.8333, 0.8333, 0.1154], ["Si", 0.6667, 1.0, 0.1154], ["Si", 0.8333, 0.3333, 0.1154], ["Si", 0.0, 0.6667, 0.1154], ["Si", 0.0, 0.1667, 0.1154], ["C", 0.1667, 0.6667, 0.1298], ["C", 0.3333, 0.0, 0.1298], ["C", 0.1667, 0.1667, 0.1298], ["C", 0.3333, 0.5, 0.1298], ["C", 0.5, 0.8333, 0.1298], ["C", 0.5, 0.3333, 0.1298], ["C", 0.6667, 0.6667, 0.1298], ["C", 0.8333, 0.0, 0.1298], ["C", 0.6667, 0.1667, 0.1298], ["C", 0.8333, 0.5, 0.1298], ["C", 0.0, 0.8333, 0.1298], ["C", 0.0, 0.3333, 0.1298], ["Si", 0.1667, 0.6667, 0.1731], ["Si", 0.3333, 0.0, 0.1731], ["Si", 0.1667, 0.1667, 0.1731], ["Si", 0.3333, 0.5, 0.1731], ["Si", 0.5, 0.8333, 0.1731], ["Si", 0.5, 0.3333, 0.1731], ["Si", 0.6667, 0.6667, 0.1731], ["Si", 0.8333, 0.0, 0.1731], ["Si", 0.6667, 0.1667, 0.1731], ["Si", 0.8333, 0.5, 0.1731], ["Si", 0.0, 0.8333, 0.1731], ["Si", 0.0, 0.3333, 0.1731], ["C", 1.0, 0.5, 0.1874], ["C", 0.1667, 0.8333, 0.1874], ["C", 0.0, 0.0, 0.1874], ["C", 0.1667, 0.3333, 0.1874], ["C", 0.3333, 0.6667, 0.1874], ["C", 0.3333, 0.1667, 0.1874], ["C", 0.5, 0.5, 0.1874], ["C", 0.6667, 0.8333, 0.1874], ["C", 0.5, 1.0, 0.1874], ["C", 0.6667, 0.3333, 0.1874], ["C", 0.8333, 0.6667, 0.1874], ["C", 0.8333, 0.1667, 0.1874], ["Si", 1.0, 0.5, 0.2307], ["Si", 0.1667, 0.8333, 0.2307], ["Si", 0.0, 0.0, 0.2307], ["Si", 0.1667, 0.3333, 0.2307], ["Si", 0.3333, 0.6667, 0.2307], ["Si", 0.3333, 0.1667, 0.2307], ["Si", 0.5, 0.5, 0.2307], ["Si", 0.6667, 0.8333, 0.2307], ["Si", 0.5, 1.0, 0.2307], ["Si", 0.6667, 0.3333, 0.2307], ["Si", 0.8333, 0.6667, 0.2307], ["Si", 0.8333, 0.1667, 0.2307], ["C", 0.1667, 0.6667, 0.2452], ["C", 0.3333, 0.0, 0.2452], ["C", 0.1667, 0.1667, 0.2452], ["C", 0.3333, 0.5, 0.2452], ["C", 0.5, 0.8333, 0.2452], ["C", 0.5, 0.3333, 0.2452], ["C", 0.6667, 0.6667, 0.2452], ["C", 0.8333, 0.0, 0.2452], ["C", 0.6667, 0.1667, 0.2452], ["C", 0.8333, 0.5, 0.2452], ["C", 0.0, 0.8333, 0.2452], ["C", 0.0, 0.3333, 0.2452], ["H", 0.1667, 0.6667, 0.2697], ["H", 0.3333, 0.0, 0.2697], ["H", 0.1667, 0.1667, 0.2697], ["H", 0.3333, 0.5, 0.2697], ["H", 0.5, 0.8333, 0.2697], ["H", 0.5, 0.3333, 0.2697], ["H", 0.6667, 0.6667, 0.2697], ["H", 0.8333, 0.0, 0.2697], ["H", 0.6667, 0.1667, 0.2697], ["H", 0.8333, 0.5, 0.2697], ["H", 0.0, 0.8333, 0.2697], ["H", 0.0, 0.3333, 0.2697], ["O", 0.3894, 0.885, 0.7184], ["Lu", 0.4194, 0.4987, 0.8166], ["Lu", 0.7198, 0.6435, 0.8637], ["O", 0.6571, 0.3448, 0.9629], ["O", 0.7611, 0.6425, 0.783], ["O", 0.6759, 0.8393, 0.662], ["Lu", 0.1006, 0.4413, 0.8583], ["O", 0.2481, 0.939, 0.8788], ["O", 0.8929, 0.4022, 0.7788], ["Si", 0.4926, 0.8422, 0.9499], ["O", 0.3741, 0.8339, 0.7853], ["O", 0.5958, 0.6492, 0.7118], ["O", 0.7103, 0.4888, 0.713], ["O", 0.5289, 0.4219, 0.8549], ["Lu", 0.8088, 0.1419, 0.8794], ["O", 0.1736, 0.3533, 0.9611], ["O", 0.3872, 0.1107, 0.7615], ["Si", 0.6661, 0.5777, 0.6887], ["Lu", 0.0852, 0.4189, 0.7606], ["O", 0.6548, 0.968, 0.7079], ["Lu", 0.3417, 0.4913, 0.6952], ["O", 0.5802, 0.1666, 0.7127], ["Lu", 0.0471, 0.7504, 0.8661], ["O", 0.4677, 0.3596, 0.7902], ["O", 0.07, 0.7504, 0.7312], ["O", 0.8871, 0.7007, 0.9008], ["O", 0.2194, 0.543, 0.8067], ["O", 0.0119, 0.5081, 0.961], ["Lu", 0.3378, 0.3414, 0.8854], ["Si", 0.4331, 0.1941, 0.7937], ["O", 0.2186, 0.3208, 0.8431], ["O", 0.4886, 0.3012, 0.9138], ["O", 0.9603, 0.9956, 0.6637], ["O", 0.2903, 0.0918, 0.816], ["O", 0.4926, 0.9919, 0.6638], ["O", 0.1829, 0.861, 0.9604], ["O", 0.8818, 0.3087, 0.8424], ["O", 0.4961, 0.4707, 0.9626], ["O", 0.5262, 0.4995, 0.6645], ["O", 0.2477, 0.5701, 0.729], ["Lu", 0.5209, 0.8183, 0.7502], ["Lu", 0.8991, 0.5801, 0.7993], ["O", 0.0422, 0.3135, 0.899], ["Lu", 0.6761, 0.3212, 0.8573], ["O", 0.4955, 0.9836, 0.9647], ["Lu", 0.8072, 0.1808, 0.8008], ["Lu", 0.0114, 0.8663, 0.6965], ["O", 0.5919, 0.0726, 0.8645], ["O", 0.9783, 0.9749, 0.9623], ["O", 0.5067, 0.6432, 0.7762], ["O", 0.9969, 0.5047, 0.6697], ["Lu", 0.5838, 0.5183, 0.7519], ["O", 0.3696, 0.183, 0.9646], ["Lu", 0.7992, 0.805, 0.9303], ["Lu", 0.9628, 0.0797, 0.7466], ["O", 0.9168, 0.8238, 0.8408], ["Lu", 0.1716, 0.9177, 0.7651], ["O", 0.6812, 0.3326, 0.6632], ["Lu", 0.7676, 0.8312, 0.8037], ["Lu", 0.0169, 0.1566, 0.9335], ["O", 0.3861, 0.3672, 0.7271], ["Lu", 0.8069, 0.336, 0.6991], ["Si", 0.5294, 0.0071, 0.6994], ["Lu", 0.2829, 0.0208, 0.9246], ["O", 0.6356, 0.8322, 0.9627], ["O", 0.8435, 0.9975, 0.9064], ["O", 0.1524, 0.8313, 0.666], ["O", 0.3524, 0.687, 0.9631], ["O", 0.852, 0.9237, 0.7124], ["O", 0.9485, 0.265, 0.7284], ["O", 0.3306, 0.759, 0.8441], ["Lu", 0.4878, 0.7451, 0.8774], ["O", 0.4627, 0.8497, 0.915], ["O", 0.8524, 0.1697, 0.962], ["Si", 0.7893, 0.975, 0.6832], ["O", 0.5677, 0.1881, 0.8114], ["O", 0.8497, 0.0468, 0.8336], ["O", 0.8176, 0.1347, 0.6666], ["O", 0.334, 0.6625, 0.6661], ["Si", 0.5069, 0.3325, 0.9494], ["Lu", 0.8718, 0.5138, 0.9257], ["O", 0.8402, 0.5393, 0.8454], ["O", 0.5867, 0.7041, 0.8371], ["O", 0.1933, 0.1455, 0.9103], ["O", 0.0731, 0.5864, 0.8946], ["O", 0.8252, 0.653, 0.9615], ["O", 0.1826, 0.3408, 0.6667], ["O", 0.7293, 0.9735, 0.7728], ["O", 0.144, 0.0399, 0.7275], ["O", 0.8135, 0.6728, 0.6671], ["Lu", 0.0691, 0.0992, 0.823], ["O", 0.3152, 0.534, 0.8888], ["Si", 0.266, 0.7133, 0.8092], ["Lu", 0.3975, 0.9889, 0.8425], ["Lu", 0.3721, 0.1786, 0.7127], ["O", 0.0021, 0.9559, 0.7833], ["O", 0.77, 0.3273, 0.899], ["O", 0.0331, 0.2281, 0.7875], ["Lu", 0.1792, 0.5185, 0.9285], ["Lu", 0.1917, 0.6935, 0.6983], ["O", 0.6192, 0.6836, 0.9015], ["O", 0.3294, 0.1596, 0.666], ["O", 0.1227, 0.7367, 0.81]]}, "definitions": "The barrier for holes is the channel's valence edge less the insulator's, and that for electrons is the insulator's conduction edge less the channel's. By our own rule, the glass's valence edge passes over one filled level for every 20 anions, which in oxides usually puts it 0.2 to 0.7 eV under the highest, and with nitrogen can put it further. Its conduction edge passes over up to as many empty levels that are spread over fewer than ten atoms.", "run_times": ["r²SCAN and HSE06 on the channel's crystal (8 atoms): 8 s on 16 vCPUs (Intel Xeon).", "melt, quench and vibrations of the glass with PET-MAD, 6 runs (104 atoms): 1,004 to 2,505 s each on 4 vCPUs (AMD EPYC, Intel Xeon).", "r²SCAN relaxation of the glass in the DFT code, 6 runs (104 atoms): 158 to 762 s each on 16 vCPUs (AMD EPYC, Intel Xeon).", "levels of the glass in the DFT code, once with HSE06 and twice with dielectric-dependent PBE0, 6 runs (104 atoms): 435 to 1,070 s each on 16 vCPUs (AMD EPYC, Intel Xeon).", "melt and quench of the insulator on the channel with PET-MAD, 10 runs (271 atoms): 732 to 2,249 s each on 16 vCPUs (AMD EPYC, Intel Xeon).", "r²SCAN relaxation of the stack in the DFT code, 10 runs (367 atoms): 193 to 466 s each on 16 vCPUs (AMD EPYC, Intel Xeon)."]}